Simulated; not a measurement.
{"formula": "KCaScCl6", "space_group": "P-31c", "property": "spin–orbit splittings at the band edges", "method": {"name": "r²SCAN with spin–orbit coupling", "program": "dft", "known_error": "In our tests on 11 semiconductors with no atom heavier than tellurium, r²SCAN's split-off energies were typically 5% under the measured ones (in Carrier and Wei, arXiv:cond-mat/0403409), while its gaps are usually too narrow, and its spin splittings have had only one test against measurement (Sakano et al., arXiv:1205.3005)."}, "notes": ["The bands, and so the gap, were made self-consistent with spin–orbit coupling, with no atom moved.", "The crystal has an inversion, which with time reversal keeps every level twofold, so no band's spins are split.", "Coordinates of k are in the reciprocal axes of the conventional cell.", "The remaining notes are on the crystal's structure and ground state.", "The gap of a halide in r²SCAN+rVV10 is typically 25 to 35% too narrow, by our tests."], "structure": {"cell": {"a": 6.836, "c": 12.871}, "sites": [["K", "2b", 0, 0, 0], ["Ca", "2c", "1/3", "2/3", 0.25], ["Sc", "2d", "2/3", "1/3", 0.25], ["Cl", "12i", 0.0249, 0.3816, 0.6374]], "relaxed_in": "r²SCAN+rVV10", "starting_structure": "a calculated one from the Alexandria database"}, "values": {"r²SCAN_gap_without_the_coupling_eV": 4.66, "r²SCAN_gap_with_the_coupling_eV": 4.65, "valence_top_at": "near k = (0.29, 0, 0)", "conduction_bottom_at": "H", "valence_spin_splitting_meV": 0, "valence_spin_splitting_coefficient_α_eV_Å": 0, "conduction_spin_splitting_meV": 0, "conduction_spin_splitting_coefficient_α_eV_Å": 0}, "ground_state": {"method": "r²SCAN+rVV10", "program": "dft", "energy_above_hull_meV_per_atom": 4, "magnetic_order": "none"}, "notes_on_the_results": {"notes": ["Without the coupling, neither edge is a threefold level that lies clear of the other bands, so no split-off energy is given."]}, "run_times": {"this_property": ["r²SCAN single point, 2 runs (18 atoms): 11 s (32 k-points) and 25 s (75 k-points) on 4 vCPUs (Intel Xeon).", "r²SCAN single point with band energies, 2 runs (18 atoms, 32 k-points): 7 s (bands at 26 k-points) and 16 s (bands at 25 k-points) on 16 vCPUs.", "r²SCAN+SOC single point with band energies (18 atoms, 32 k-points, with a search for the band edges over many further k-points): 19 s on 16 vCPUs (Intel Xeon).", "Together these used 14 vCPU-minutes."]}}